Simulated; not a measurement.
{"film": "amorphous Al₂SiO₅", "guest": "Rh", "charge": "+1", "method": "Plane-wave PAW DFT in our DFT code, at Γ, in fixed periodic cells with one added atom of the guest. Many starts were proposed by a learned potential, and r²SCAN found every structure here, with a cutoff of 330 eV, coarse grids and a held total spin. Energies are single points at those structures, with a free spin and the program's search for lower electronic states, in r²SCAN, r²SCAN+rVV10 and PBEsol at 570 eV, and in HSE06 and DD-PBE0 at 510 eV. (The cutoffs are smooth, and the program's warnings quote their upper ends, 10% higher.) Another method may prefer another site, spin or path than r²SCAN's. DD-PBE0 is PBE0 with 1/ε∞ of exact exchange, here 0.39. A full shell with a wide gap was tested for a magnetic state only in r²SCAN. There is no spin–orbit coupling, and no thermal or zero-point term. A cell's highest filled and lowest empty Kohn–Sham levels are given where they lie at the guest, shifted for its images, which can put them outside the gap.", "cells": "The film is modelled by 6 periodic cells, with no surface, which were chosen from 8 for a low energy, a wide gap and few dangling bonds. First the learned potential PET-MAD-S 1.6 quenched them from the melt at a median rate of about 70 K/ps, with springs to keep hot anions from pairing. r²SCAN, in an earlier build of our DFT code, then aged each by keeping whichever of over 100 local disturbances lowered it, and r²SCAN+rVV10 relaxed it to zero stress. This record uses 2 of them.", "check_against_measurements": "This film and charge haven't been checked. In the method's main check, which it missed, singly charged ions' barriers in SiO₂ and As₂Se₃ were about a quarter too low. Six looser comparisons were from 56% too low to 31% too high, and four disputed or doubtful measurements were missed by factors of 2 to 9.", "known_errors": "Cells' barriers scatter by a median 21% of their mean. A missed chain leaves a barrier too high, and a missed site too low. Searched twice as hard from another seed, 11 barriers under 2.8 eV moved by a mean of 7% (37% at worst). Higher ones are usually too high: 11 moved by a mean of 12% (39% at worst), mostly downwards. The RPA, at r²SCAN's structures, differed from 113 full shells' barriers by a mean of 4%, and VASP's r²SCAN from 14 barriers by 1%. In cells four times as large, 9 barriers at charge +1 moved by a mean of 1.4%, and 3 other saddles weren't found again. Real films have rarer and deeper traps, and other defects, than a few small cells do.", "film_alone": {"atoms_in_a_cell": {"Al": 28, "O": 70, "Si": 14}, "density_g_per_cm3": 2.85, "r²SCAN_permittivity_at_Γ_as_a_median_of_three_cells": {"static": 6.53, "optical": 2.55}, "gap_at_Γ_eV": {"r²SCAN": 4.64, "r²SCAN+rVV10": 4.55, "PBEsol": 3.92, "HSE06": 5.75, "DD-PBE0": 7.94}}, "definitions": "A cell's barrier is the highest top on the lowest chain of hops found that takes the guest from its lowest site to a site at least 10 Å away, and counts from the lowest site. The search, in r²SCAN, pulled the guest from the low sites in many directions, ran elastic bands between some of them, converged the saddles that mattered, and relaxed to both sides of each. The other methods were run only at the first site and r²SCAN's one or two highest tops, so they can miss their own highest. It's that atom's own barrier, with no field and no other defect. The charge is the whole cell's, and the barrier has no correction for its images. The film's strain energy is that of its atoms as they stand, with the guest taken away, over the untouched film. Its lasting change compares the last site with the first, each emptied and relaxed. Two of the film's atoms count as bonded up to 0.33 Å over their covalent radii's sum, unless both are Si, Ge, B or P and they share two or more N, O or C neighbours. A bond is listed as broken or made only if their distance also changes by over 0.5 Å, and a metal's contacts with metals, Si or Ge aren't listed.", "this_charge's_mean_energy_over_the_stablest_at_mid-gap_eV": {"r²SCAN": 0.0, "HSE06": 0.0}, "mean_barrier_eV": {"r²SCAN": 1.88, "r²SCAN+rVV10": 1.9, "PBEsol": 1.89, "HSE06": 1.8, "DD-PBE0": 1.72}, "methods_spread_percent_of_r²SCAN's": 10, "methods_agree_on_the_cells'_order": false, "rates": {"about": "log₁₀ of the rate a second of such a move, from each method's mean barrier, with an assumed prefactor of 10¹³ a second, no field, and the film and the charge unchanged. An error of 0.2 eV is 1.5 powers of ten at 400 °C.", "100 °C": {"r²SCAN": -12.4, "r²SCAN+rVV10": -12.7, "PBEsol": -12.5, "HSE06": -11.3, "DD-PBE0": -10.2, "r²SCAN's_slowest_and_fastest_cells": [-15.2, -9.6]}, "400 °C": {"r²SCAN": -1.1, "r²SCAN+rVV10": -1.2, "PBEsol": -1.2, "HSE06": -0.5, "DD-PBE0": 0.1, "r²SCAN's_slowest_and_fastest_cells": [-2.6, 0.5]}}, "by_cell": {"cell 1": {"search": "566 pulls and 20 bands met 112 sites and 23 converged saddles, in 13,019 force calls, of which the last 3,933 gained little or nothing. It had gone on from a lower site that was found after it first ended.", "barrier_eV": {"r²SCAN": 2.09, "r²SCAN+rVV10": 2.1, "PBEsol": 1.74, "HSE06": 1.98, "DD-PBE0": 2.03}, "r²SCAN": {"lowest_site": {"film's_bonds_changed": {"broken": {"Al–O": 2}, "made": {"Al–O": 2, "Si–O": 1}}, "neighbours_Å": "O 2.25, O 2.25, O 2.41, O 2.49", "guest's_Bader_charge_e": 0.66, "cell's_moment_μB": 2.0, "guest's_Hirshfeld_moment_μB": 1.72, "highest_filled_level": {"over_the_film's_valence_edge_eV": 1.74, "share_on_the_guest": 0.88}, "lowest_empty_level": {"over_the_film's_valence_edge_eV": 3.76, "share_on_the_guest": 0.8}, "film's_strain_energy_eV": 0.49, "atoms_within_3.6_Å_of_the_guest_xyz": "O -0.42 1.86 1.18; O 1.96 -0.29 1.06; O 0.78 -2.17 -0.69; O 0.24 2.07 -1.37; O 0.33 -1.87 2.05; Al 0.60 2.93 0.16; Al 1.96 -2.18 0.87; O -3.09 -0.02 -0.28; Si -0.45 1.56 -2.73; Al -0.94 -2.90 -0.95; O -2.23 -0.86 2.12; Si -1.26 -2.19 1.96; O -1.78 0.58 -2.60; O 0.47 0.26 -3.30; O -1.88 -1.87 -2.08; Si -0.32 1.83 2.84; O -1.64 -2.92 0.60; Al 1.64 -0.58 2.97; O 2.35 2.52 0.48; O 0.44 0.60 3.42; Al 3.08 1.07 1.29; Al -0.98 -0.94 -3.33"}, "highest_top": {"distance_from_the_lowest_site_Å": 5.5, "film's_bonds_changed_since_then": {"broken": {"Al–O": 1}, "made": {"Al–O": 1}}, "neighbours_Å": "O 2.09, O 2.30, O 2.35, Si 2.51, O 2.54, O 2.55, O 2.64", "guest's_Bader_charge_e": 0.52, "cell's_moment_μB": 2.0, "guest's_Hirshfeld_moment_μB": 1.65, "highest_filled_level": {"over_the_film's_valence_edge_eV": 1.42, "share_on_the_guest": 0.75}, "lowest_empty_level": {"over_the_film's_valence_edge_eV": 2.87, "share_on_the_guest": 0.81}, "film's_strain_energy_eV": 1.35, "atoms_within_3.6_Å_of_the_guest_xyz": "O 0.02 -0.82 1.92; O 2.08 -0.52 -0.83; O -0.19 -0.47 -2.29; Si -1.70 0.08 -1.84; O -2.28 -0.88 -0.70; O 1.21 1.94 1.14; Al 0.43 0.85 2.37; O -1.54 1.61 -1.40; Al 2.52 1.16 -0.09; Al 2.61 -1.62 0.63; Al 1.64 -0.72 -2.58; O 2.99 -0.02 1.39; Si -1.32 -0.96 3.02; O 1.50 -3.00 0.91; O -1.17 0.76 3.19; O 2.07 2.35 -1.53; O -2.62 -1.34 2.03"}, "hops": [{"top_eV": 1.18, "neighbours_at_the_top_Å": "O 2.28, O 2.31, O 2.41, O 2.46", "next_site_eV": 0.7, "neighbours_there_Å": "O 2.28, O 2.29, O 2.31, O 2.34, O 2.52", "guest_moves_Å": 5.1, "film's_largest_move_Å": 0.2, "lesser_sites_passed": 3}, {"top_eV": 1.42, "neighbours_at_the_top_Å": "O 2.29, O 2.30, O 2.31, O 2.31, O 2.52", "next_site_eV": 0.4, "neighbours_there_Å": "O 2.27, O 2.29, O 2.34, O 2.34, O 2.57", "guest_moves_Å": 0.2, "film's_largest_move_Å": 1.4}, {"top_eV": 1.05, "neighbours_at_the_top_Å": "O 2.33, O 2.36, O 2.50, O 2.50", "next_site_eV": 0.57, "neighbours_there_Å": "O 2.31, O 2.36, O 2.36, O 2.36, O 2.39", "guest_moves_Å": 2.6, "film's_largest_move_Å": 0.2, "lesser_sites_passed": 2}, {"top_eV": 1.4, "neighbours_at_the_top_Å": "O 2.18, O 2.20, O 2.26, O 2.60, Si 2.80", "next_site_eV": 0.98, "neighbours_there_Å": "O 2.10, O 2.25, O 2.31, Al 2.52, O 2.52, O 2.52", "guest_moves_Å": 2.7, "film's_largest_move_Å": 0.7, "lesser_sites_passed": 2}, {"top_eV": 2.09, "neighbours_at_the_top_Å": "O 2.09, O 2.30, O 2.35, Si 2.51, O 2.54, O 2.55, O 2.64", "next_site_eV": 0.15, "neighbours_there_Å": "O 2.23, O 2.24, O 2.49, O 2.55, O 2.56", "guest_moves_Å": 6.5, "film's_largest_move_Å": 0.7, "lesser_sites_passed": 4}, {"top_eV": 1.15, "neighbours_at_the_top_Å": "O 2.25, O 2.26, O 2.46, O 2.61", "next_site_eV": 0.91, "neighbours_there_Å": "O 2.22, O 2.29, O 2.38, O 2.38, O 2.54, Al 2.72", "guest_moves_Å": 4.3, "film's_largest_move_Å": 1.3, "lesser_sites_passed": 4}], "film's_bonds_changed_at_the_end": {"broken": {"Al–O": 6, "Si–O": 1}, "made": {"Al–O": 3}}, "lasting_change_in_the_film_eV": 0.26}}, "cell 2": {"search": "14 paths that a learned potential proposed, 576 pulls and 25 bands met 177 sites and 67 converged saddles, in 17,445 force calls, of which the last 4,091 gained little or nothing.", "barrier_eV": {"r²SCAN": 1.68, "r²SCAN+rVV10": 1.7, "PBEsol": 2.04, "HSE06": 1.61, "DD-PBE0": 1.42}, "r²SCAN": {"lowest_site": {"film's_bonds_changed": "none", "neighbours_Å": "O 2.11, O 2.11, O 2.12, O 2.19", "guest's_Bader_charge_e": 0.47, "cell's_moment_μB": 0, "highest_filled_level": {"over_the_film's_valence_edge_eV": 1.57, "share_on_the_guest": 0.84}, "lowest_empty_level": {"over_the_film's_valence_edge_eV": 3.47, "share_on_the_guest": 0.67}, "film's_strain_energy_eV": 0.88, "atoms_within_3.6_Å_of_the_guest_xyz": "O 0.09 2.11 -0.03; O 2.02 -0.53 0.34; O -2.02 0.57 -0.31; O 0.18 -2.17 -0.18; Si 1.67 -1.77 -0.70; Al -1.62 2.29 0.07; Al -2.67 -0.63 0.81; O 1.77 -1.19 -2.29; Al 1.64 2.81 0.34; Al 2.74 0.10 1.82; O 2.08 1.79 1.84; O 0.11 -1.31 3.07; O -2.30 -0.22 2.43; O -2.21 -0.68 -2.58; Si -1.00 -0.23 3.34; Al -1.21 -3.29 0.21; O -2.67 -2.28 0.18; Al -2.77 0.95 -2.08"}, "highest_top": {"distance_from_the_lowest_site_Å": 4.6, "film's_bonds_changed_since_then": {"broken": {"Al–O": 3, "Si–O": 1}, "made": {"Al–O": 1, "Si–O": 1}}, "neighbours_Å": "O 2.01, O 2.05, O 2.13, Al 2.52, O 2.59", "guest's_Bader_charge_e": 0.46, "cell's_moment_μB": 0.0, "highest_filled_level": {"over_the_film's_valence_edge_eV": 2.03, "share_on_the_guest": 0.79}, "lowest_empty_level": {"over_the_film's_valence_edge_eV": 3.6, "share_on_the_guest": 0.61}, "film's_strain_energy_eV": 1.0, "atoms_within_3.6_Å_of_the_guest_xyz": "O -1.56 0.97 -0.83; O 0.61 0.04 -1.95; O 1.69 -1.28 0.22; Si 1.65 -1.15 -1.44; Al 0.78 -1.63 1.76; O -0.81 -2.03 1.38; Al -1.14 0.29 -2.43; O 0.82 0.02 2.58; Si -2.78 1.57 -0.02; O -2.55 1.43 1.59; O 0.97 -2.55 -2.05; Al -2.50 -2.17 1.39"}, "hops": [{"top_eV": 1.11, "neighbours_at_the_top_Å": "O 2.01, O 2.32, O 2.43, O 2.58", "next_site_eV": 0.68, "neighbours_there_Å": "O 2.07, O 2.14, O 2.15, O 2.37", "guest_moves_Å": 1.8, "film's_largest_move_Å": 0.6, "lesser_sites_passed": 2}, {"top_eV": 1.55, "neighbours_at_the_top_Å": "O 1.99, O 2.48, O 2.56, O 2.60, Al 2.61", "next_site_eV": 1.07, "neighbours_there_Å": "O 2.03, O 2.10, O 2.20, O 2.21, Al 2.46", "guest_moves_Å": 3.2, "film's_largest_move_Å": 1.3, "lesser_sites_passed": 5}, {"top_eV": 1.68, "neighbours_at_the_top_Å": "O 2.01, O 2.05, O 2.13, Al 2.52, O 2.59", "next_site_eV": 0.18, "neighbours_there_Å": "O 2.04, O 2.10, O 2.16, O 2.23", "guest_moves_Å": 5.5, "film's_largest_move_Å": 0.5, "lesser_sites_passed": 4}, {"top_eV": 0.85, "neighbours_at_the_top_Å": "O 2.06, O 2.08, O 2.35, O 2.46", "next_site_eV": 0.16, "neighbours_there_Å": "O 2.08, O 2.08, O 2.09, O 2.26", "guest_moves_Å": 1.4, "film's_largest_move_Å": 0.9}, {"top_eV": 1.26, "neighbours_at_the_top_Å": "O 1.99, O 2.37, O 2.41, O 2.65, Al 2.94", "next_site_eV": 0.59, "neighbours_there_Å": "O 2.10, O 2.14, O 2.16, O 2.20", "guest_moves_Å": 2.8, "film's_largest_move_Å": 0.9, "lesser_sites_passed": 2}, {"top_eV": 0.95, "neighbours_at_the_top_Å": "O 2.02, O 2.06, O 2.27", "next_site_eV": 0.27, "neighbours_there_Å": "O 2.05, O 2.05, O 2.13, O 2.31", "guest_moves_Å": 3.4, "film's_largest_move_Å": 0.6, "lesser_sites_passed": 2}], "film's_bonds_changed_at_the_end": {"broken": {"Al–O": 3, "Si–O": 1}, "made": {"Al–O": 2, "Si–O": 1}}, "lasting_change_in_the_film_eV": 0.0}}}, "doubts": ["Some of these results are doubtful; see the notes after them."], "notes_on_the_results": {"doubts": ["In cell 2 the single points put the barrier far from the search's own, so an electronic state probably differs."]}, "run_times": ["further relaxations at one charge, in r²SCAN at the searches' cutoff, in our DFT code, 2 runs (113 atoms): 98 to 181 s each on one H100.", "a stretch of the search for hops, in r²SCAN at the searches' cutoff, in our DFT code, 4 runs (113 atoms): 466 to 2,409 s each on one H100.", "bands that could complete a lower chain, in r²SCAN at the searches' cutoff, in our DFT code, 3 runs (113 atoms): 55 to 104 s each on one H100.", "relaxations of the film with the guest taken out, in r²SCAN at the searches' cutoff, in our DFT code, 3 runs (112 atoms): 106 to 265 s each on 4 vCPUs (AMD EPYC 9755).", "single points in r²SCAN, with the search for lower states, in our DFT code, 7 runs (112 to 113 atoms): 46 to 2,745 s each on 8 vCPUs (AMD EPYC 9755, Intel Xeon Platinum 8375C).", "single points in r²SCAN, then r²SCAN+rVV10, then PBEsol, with the search for lower states, in our DFT code, 5 runs (113 atoms): 217 to 482 s each on 8 vCPUs (AMD EPYC 9755).", "single points in HSE06, then DD-PBE0, with the search for lower states, in our DFT code, 5 runs (113 atoms): 35 to 51 s each on one H100.", "searches for saddles and their ends with a learned potential, and not DFT, 2 runs (113 atoms): 147 to 271 s each on one shared H100.", "saddles from proposed paths, in r²SCAN at the searches' cutoff, in our DFT code (113 atoms): 287 s on one H100."]}